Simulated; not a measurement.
{"material": "amorphous La₀.₇Si₀.₃O₁.₂N₀.₃ on GaN", "family": "amorphous insulators on GaN and silicon carbide", "design": {"channel": "GaN", "host": "La", "guest": "Si", "share": 0.3, "nitrogen": 0.2}, "what": "one cell of amorphous La₀.₇Si₀.₃O₁.₂N₀.₃", "formula": "La28N12O48Si12", "method": "Quenched from the melt with the learned potential PET-MAD, which also gave the vibrations, and relaxed with its cell in r²SCAN (our DFT code). The gap with vibrations is from one snapshot, so its difference from the gap at rest is noisy. A gap is at Γ. It passes over one filled level for every 20 anions, and up to as many empty ones that are spread over fewer than ten atoms. The optical permittivity is from r²SCAN in VASP.", "check_against_measurements": {"summary": "Barriers for holes were compared with 18 photoemission values from three groups, mostly of simple oxides on GaN. A change of insulator within one group's values was 0.63 eV off, against 1.03 eV for predicting no change, but among the metal oxides alone it was hardly better than predicting no change. Barriers for electrons failed the same check (1.6 eV off, no better than no change), and oxynitrides, the interface's own dipole and the other properties are unchecked.", "properties": {"barrier for holes": {"bar": "missed, with an error in a change of 0.63 eV, where 0.5 was allowed and predicting no change gives 1.03", "least_change_taken_as_resolved": "0.65 eV"}}, "failed": {"barrier for electrons": "an error in a change of 1.63 eV, against a bar of 0.50 and 1.60 for predicting no change"}}, "known_limit": "Against 12 measured cases on GaN and SiC, ten of this method's conduction edges were within about 0.8 eV, as often high as low. MgO's was about 3 eV too low, and that of an oxide of Al and Ti 1.5 eV too high. So a change in the barrier for electrons between insulators was no better than predicting none.", "caveats": ["By our own rule, a cell is partly crystallised if its cations' strongest Bragg peak is over half a perfect crystal's. Glassy ones have 0.15 to 0.4 of it, and some lie between.", "The hybrid's gaps of these glasses can miss those of real films by about 2 eV either way. Silica's is 9.9 eV against a measured 8.9 (Afanas'ev and Stesmans, 2000), and MgO's barriers on GaN are 2.3 eV for holes and 0.1 for electrons, against a measured 1.2 and 2.8 (Supardan and colleagues, 2019)."], "quench_ps": 13.8, "partly_crystallised": false, "density_g_cm3": 5.373, "optical_permittivity_zz": 4.001, "gap_ev": {"r2scan": 3.096, "hse06": 3.91, "dielectric_dependent_pbe0": 4.644, "dielectric_dependent_pbe0_with_vibrations": 4.53}, "cations": {"La": {"anions_around": 6.964, "median_bond_angstrom": 2.544}, "Si": {"anions_around": 4.0, "median_bond_angstrom": 1.676}}, "largest_force_left_ev_angstrom": 0.035, "structure_from_learned_potential": {"lattice_angstrom": [[11.655, 0.0, 0.0], [0.0, 11.655, 0.0], [0.0, 0.0, 11.655]], "sites_fractional": [["Si", 0.4044, 0.6025, 0.5966], ["Si", 0.3558, 0.8883, 0.234], ["O", 0.1821, 0.0356, 0.0288], ["La", 0.2362, 0.753, 0.4307], ["La", 0.0364, 0.0852, 0.8886], ["O", 0.5099, 0.0363, 0.0138], ["Si", 0.5979, 0.4595, 0.2414], ["La", 0.7039, 0.5801, 0.6522], ["O", 0.6748, 0.3608, 0.1722], ["O", 0.8432, 0.7343, 0.6482], ["La", 0.6068, 0.7038, 0.342], ["N", 0.5678, 0.5715, 0.1546], ["Si", 0.9815, 0.3539, 0.96], ["La", 0.8154, 0.9141, 0.1493], ["O", 0.5122, 0.1196, 0.7745], ["O", 0.6696, 0.1842, 0.3595], ["N", 0.0114, 0.8793, 0.4078], ["Si", 0.9615, 0.7524, 0.3482], ["O", 0.6338, 0.8606, 0.208], ["O", 0.6638, 0.4958, 0.3587], ["La", 0.363, 0.619, 0.1281], ["La", 0.524, 0.9507, 0.6599], ["Si", 0.3574, 0.1827, 0.5092], ["N", 0.0651, 0.1176, 0.4004], ["O", 0.2858, 0.5532, 0.5368], ["O", 0.156, 0.7955, 0.6174], ["N", 0.8745, 0.5011, 0.6669], ["O", 0.027, 0.6459, 0.4125], ["La", 0.6749, 0.0881, 0.91], ["O", 0.8213, 0.7497, 0.3615], ["La", 0.5705, 0.9972, 0.3511], ["O", 0.0098, 0.0092, 0.2019], ["La", 0.502, 0.3083, 0.7663], ["O", 0.0656, 0.3107, 0.546], ["La", 0.0143, 0.6259, 0.6339], ["La", 0.8785, 0.3128, 0.6548], ["La", 0.8579, 0.8321, 0.8303], ["Si", 0.795, 0.1517, 0.4253], ["O", 0.1758, 0.6624, 0.0051], ["La", 0.5176, 0.2003, 0.1366], ["O", 0.2561, 0.4465, 0.1594], ["O", 0.5195, 0.5733, 0.5247], ["Si", 0.4646, 0.5715, 0.8544], ["La", 0.217, 0.3567, 0.6701], ["La", 0.3438, 0.0715, 0.9002], ["La", 0.2028, 0.1238, 0.2167], ["O", 0.1717, 0.5342, 0.8066], ["O", 0.4854, 0.3825, 0.2853], ["O", 0.1864, 0.9753, 0.7946], ["N", 0.0391, 0.4836, 0.9958], ["O", 0.9589, 0.9272, 0.9779], ["O", 0.462, 0.0874, 0.5057], ["O", 0.4111, 0.6809, 0.9169], ["N", 0.9449, 0.9976, 0.6992], ["N", 0.7133, 0.9604, 0.7346], ["O", 0.4242, 0.8965, 0.8296], ["O", 0.5905, 0.2775, 0.9573], ["La", 0.1156, 0.9949, 0.592], ["La", 0.848, 0.2397, 0.1823], ["O", 0.0157, 0.687, 0.8467], ["N", 0.4186, 0.7961, 0.325], ["La", 0.2445, 0.3669, 0.9835], ["O", 0.3132, 0.2059, 0.3752], ["N", 0.7728, 0.1212, 0.5652], ["O", 0.6214, 0.8642, 0.4862], ["O", 0.2559, 0.1428, 0.5967], ["Si", 0.9842, 0.0102, 0.3418], ["Si", 0.0267, 0.2598, 0.4183], ["O", 0.4139, 0.5376, 0.7258], ["O", 0.6042, 0.5836, 0.8391], ["O", 0.9893, 0.7386, 0.2092], ["O", 0.3362, 0.2175, 0.0751], ["O", 0.7212, 0.8764, 0.974], ["O", 0.3044, 0.2669, 0.8197], ["O", 0.3903, 0.7388, 0.622], ["O", 0.2329, 0.6157, 0.289], ["O", 0.2203, 0.9106, 0.2685], ["O", 0.0247, 0.3068, 0.8333], ["La", 0.6711, 0.4526, 0.9916], ["La", 0.5336, 0.8381, 0.0077], ["O", 0.0934, 0.3445, 0.323], ["N", 0.8796, 0.2711, 0.4031], ["O", 0.4375, 0.4605, 0.9341], ["N", 0.3983, 0.318, 0.5549], ["La", 0.2994, 0.4114, 0.3686], ["O", 0.7404, 0.1048, 0.1073], ["La", 0.1191, 0.8567, 0.0878], ["La", 0.5929, 0.3385, 0.4746], ["Si", 0.0942, 0.5903, 0.912], ["La", 0.8155, 0.8878, 0.5231], ["N", 0.8365, 0.0335, 0.3468], ["O", 0.3453, 0.8318, 0.1031], ["O", 0.8447, 0.351, 0.9903], ["O", 0.0355, 0.2562, 0.0509], ["La", 0.0733, 0.5337, 0.212], ["O", 0.4081, 0.0201, 0.2297], ["O", 0.6604, 0.3771, 0.6556], ["Si", 0.8119, 0.0623, 0.6945], ["La", 0.2622, 0.7845, 0.787], ["O", 0.8213, 0.1661, 0.7926]]}, "structure_after_r2scan": {"lattice_angstrom": [[11.955, -0.1, -0.245], [-0.1, 11.714, 0.065], [-0.245, 0.065, 11.399]], "sites_fractional": [["Si", 0.4013, 0.6226, 0.5864], ["Si", 0.3556, 0.8881, 0.2234], ["O", 0.171, 0.0417, 0.0267], ["La", 0.2229, 0.7583, 0.4165], ["La", 0.0282, 0.0729, 0.8841], ["O", 0.5047, 0.0524, 0.007], ["Si", 0.6037, 0.4482, 0.269], ["La", 0.7058, 0.5555, 0.6236], ["O", 0.6868, 0.3698, 0.1895], ["O", 0.8208, 0.7234, 0.6493], ["La", 0.5963, 0.7012, 0.3437], ["N", 0.5569, 0.558, 0.183], ["Si", 0.9844, 0.3679, 0.9915], ["La", 0.8189, 0.9129, 0.1406], ["O", 0.5075, 0.1339, 0.768], ["O", 0.7004, 0.189, 0.353], ["N", 0.013, 0.8713, 0.404], ["Si", 0.9534, 0.7477, 0.3432], ["O", 0.6405, 0.8548, 0.2068], ["O", 0.6614, 0.4802, 0.3973], ["La", 0.3537, 0.6348, 0.1258], ["La", 0.5128, 0.9591, 0.6456], ["Si", 0.3717, 0.1645, 0.5015], ["N", 0.0776, 0.1081, 0.3998], ["O", 0.2943, 0.5598, 0.5141], ["O", 0.1528, 0.7931, 0.6116], ["N", 0.8822, 0.4891, 0.6318], ["O", 0.03, 0.6426, 0.4003], ["La", 0.6664, 0.0982, 0.9017], ["O", 0.8216, 0.7359, 0.3775], ["La", 0.5984, 0.0054, 0.331], ["O", 0.0083, 0.0056, 0.1993], ["La", 0.49, 0.3226, 0.7715], ["O", 0.0746, 0.2513, 0.5883], ["La", 0.9995, 0.6379, 0.6283], ["La", 0.8915, 0.3084, 0.6744], ["La", 0.8382, 0.8244, 0.8298], ["Si", 0.8183, 0.1533, 0.4317], ["O", 0.1839, 0.683, 0.9584], ["La", 0.5101, 0.2083, 0.1343], ["O", 0.258, 0.4593, 0.1787], ["O", 0.5178, 0.5986, 0.5281], ["Si", 0.4624, 0.5767, 0.8527], ["La", 0.2149, 0.3808, 0.6541], ["La", 0.3341, 0.0771, 0.8901], ["La", 0.1933, 0.1242, 0.2122], ["O", 0.1439, 0.5344, 0.7839], ["O", 0.5057, 0.3502, 0.3011], ["O", 0.1813, 0.9762, 0.7927], ["N", 0.0522, 0.4977, 0.003], ["O", 0.9524, 0.9147, 0.9759], ["O", 0.4996, 0.1097, 0.4849], ["O", 0.4327, 0.6915, 0.9189], ["N", 0.9343, 0.9803, 0.6944], ["N", 0.7043, 0.966, 0.7264], ["O", 0.4183, 0.909, 0.8204], ["O", 0.5886, 0.2919, 0.9632], ["La", 0.1164, 0.9917, 0.5926], ["La", 0.8418, 0.2425, 0.1917], ["O", 0.9884, 0.6777, 0.8423], ["N", 0.4093, 0.7714, 0.2932], ["La", 0.24, 0.375, 0.9829], ["O", 0.3219, 0.1919, 0.3666], ["N", 0.7802, 0.1372, 0.5717], ["O", 0.6174, 0.8752, 0.475], ["O", 0.3088, 0.0646, 0.575], ["Si", 0.989, 0.0046, 0.3418], ["Si", 0.0466, 0.2446, 0.4417], ["O", 0.3957, 0.5621, 0.7218], ["O", 0.5951, 0.5608, 0.8308], ["O", 0.9567, 0.7462, 0.1991], ["O", 0.3299, 0.2252, 0.0734], ["O", 0.7086, 0.8796, 0.9688], ["O", 0.2892, 0.281, 0.8096], ["O", 0.3804, 0.7576, 0.6025], ["O", 0.1868, 0.6747, 0.2249], ["O", 0.2306, 0.9202, 0.2696], ["O", 0.0262, 0.2979, 0.8779], ["La", 0.6698, 0.4639, 0.0085], ["La", 0.5265, 0.8569, 0.0166], ["O", 0.1277, 0.3485, 0.3876], ["N", 0.9077, 0.2663, 0.4106], ["O", 0.4166, 0.4704, 0.9315], ["N", 0.3897, 0.3002, 0.5613], ["La", 0.3274, 0.396, 0.3699], ["O", 0.7385, 0.1011, 0.1073], ["La", 0.1131, 0.8432, 0.0939], ["La", 0.6068, 0.2886, 0.4964], ["Si", 0.0866, 0.5965, 0.8985], ["La", 0.8109, 0.882, 0.5224], ["N", 0.8481, 0.0316, 0.3564], ["O", 0.33, 0.849, 0.0842], ["O", 0.8488, 0.3735, 0.0059], ["O", 0.0323, 0.2974, 0.1118], ["La", 0.0751, 0.5192, 0.2259], ["O", 0.427, 0.0087, 0.2251], ["O", 0.6637, 0.3627, 0.6739], ["Si", 0.8122, 0.0572, 0.6962], ["La", 0.2684, 0.7862, 0.7836], ["O", 0.8352, 0.1489, 0.8072]]}, "run_times": ["r²SCAN and HSE06 on the channel's crystal in our DFT code (4 atoms): 11 s on 16 vCPUs (Intel Xeon).", "melt, quench and vibrations of the glass with PET-MAD, 6 runs (100 atoms): 1,238 to 1,759 s each on 4 vCPUs (AMD EPYC).", "r²SCAN relaxation of the glass in our DFT code, 6 runs (100 atoms): 263 to 801 s each on 16 vCPUs (Intel Xeon).", "levels of the glass in our DFT code, once with HSE06 and twice with dielectric-dependent PBE0, 6 runs (100 atoms): 248 to 489 s each on 16 vCPUs (AMD EPYC, Intel Xeon).", "melt and quench of the insulator on the channel with PET-MAD, 10 runs (276 atoms): 1,114 to 1,629 s each on 16 vCPUs (AMD EPYC).", "r²SCAN relaxation of the stack in our DFT code, 10 runs (366 atoms): 523 to 2,220 s each on 16 vCPUs (Intel Xeon)."]}